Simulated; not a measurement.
{"defect": "a vacancy of Si", "place": "3.8 Å into the 4H-SiC from interface 1, 4H-SiC(11-20) under SiO₂", "stack": "SiO₂ on 4H-SiC(11-20)", "series": ["the Si vacancy in a stack of SiO₂ on 4H-SiC(11-20), by its depth at interface 1, 4H-SiC(11-20) under SiO₂"], "model": "The clean cell has 247 atoms and is 10.7 × 10.1 Å in the plane. It repeats 15 Å of 4H-SiC and 11 Å of amorphous SiO₂, with no vacuum. In the plane the 4H-SiC has r²SCAN's lattice constant (a = 3.078 Å). The film is one small, fully bonded network of about 2.2 g/cm³, which stands in for the glass. Interface 1 has seven Si–O, four C–Si and three C–O bonds to the film. Interface 2 has seven Si–O, five C–Si and two C–O bonds to the film. The cell is one of 48 networks that were annealed by switching bonds under a model of springs, with four H atoms on chosen sorts of site. The learned potential PET-MAD relaxed the lowest, and r²SCAN chose among eight for a low energy, a clean gap, a small field in the channel and a usual density. The cell was aged until 47 anneals and pushes with PET-MAD proposed nothing that r²SCAN put 0.01 eV lower. r²SCAN then relaxed its atoms and its period. A real interface has many local structures, and this is only one.", "method": "Plane-wave PAW DFT in our DFT code, with waves that fade out about a cutoff of 510 eV and end at 561, the one k-point (¼, ¼, ¼) and 0.01 eV of Gaussian smearing. The meta-GGA r²SCAN and the screened hybrid HSE06 each relaxed all the atoms, at a fixed lattice. The learned potential PET-MAD, which knows no charge, relaxed 80 starts near this site and proposed 23 forms. Rough neutral single points, and then the relaxed states' orbitals, suggested which charges could be stable with the Fermi level between about -0.2 and 3.4 eV on HSE06's scale below. No charge past ±4 was tried, nor past ±2 in a cell that differs from the clean one only by an O atom or an added H. r²SCAN relaxed the likeliest forms, and some that were built by rule, with the charge +4, +2, +1, 0, −1, −2, −3 or −4. In each charge that it held, it also relaxed any new form among the lowest two that another learned potential found from those forms and 32 or more distortions. That search had two rounds, whose starts and forms are counted together, repeats included. The second had more and other distortions, and handed up to twice as many forms to r²SCAN. HSE06 relaxed the lowest of them and further starts, with the charge +2, +1, 0, −1, −2, −3 or −4. Each charge's lowest state was then solved again, in every functional, with a free spin and a search for lower electronic states. A charge counts only if it stays at the defect. Its periodic images are removed by this study's own solution of Komsa and Pasquarello's model, with a Gaussian charge and a fitted dipole between layers of calculated permittivity, lined up at the far atoms. As a check, HSE06 relaxed each state again in a cell of twice the area, without that search. A layer's band edges are calculated apart, in the same functional on a k-mesh, and lined up by the potential at its inner atoms. They are the bulk material's, and lack a thin layer's confinement, though a monolayer's are those of the lone sheet. A crystal's have r²SCAN's shift from spin–orbit coupling, which nothing else has, and a glass's lie in the tails of its bands. No energy has vibrations or temperature.", "known_errors": "Against 10 measured levels of dangling bonds at Si and SiC under SiO₂, HSE06 was 0.58 eV off on average (28% of the gap). That failed our check, as it did no better between like cases than predicting no change. On Si its +1/0 levels were on average 0.31 eV too low (28%), and its 0/−1 levels 0.13 eV too high (12%). On SiC those of a C adatom over a second-layer C, which may not be the measured centre, were 2.01 eV too high (62%). On the hollow site, which was tried afterwards, its +1/0 level was 0.43 eV too low (13%), and its 0/−1 level 0.92 eV too high (28%). Against 46 measured levels of main-group defects in bulk crystals, placed in the middle of such stacks' channels, HSE06 gave a value for 43, and was 0.13 eV off on average (7% of the gap). That missed our marks, but beat predicting no change between like cases. Against 24 measured levels of transition metals placed likewise, HSE06 was 0.18 eV off on average (13% of the gap). That passed our check. Against 9 measured levels in insulators, which are less surely assigned, HSE06 gave a value for 7, and was 0.54 eV off on average (8% of the insulator's calculated gap), mostly too low. That missed our marks, but beat predicting no change between like cases. Against 36 measured valence offsets at insulators, HSE06 was 0.73 eV off on average (36% of their size), mostly too low. That missed our marks, but beat predicting no change between like cases. HSE06's isotropic hyperfine couplings were a median of 22% from 9 measured ones. That missed our marks, but beat predicting no change between like cases. A 4×4 k-mesh moved r²SCAN's formation energies of seven defects by up to 0.03 eV (about 1%) in a stack on Si that is 12 Å wide, and a Si vacancy's by 0.18 eV (about 5%) in one of 11 Å. The search for forms had one round unless the method says two, and it can miss a lower one, above all in a glass. After one round, a harder search put some charge over 0.1 eV lower in r²SCAN in 18 of 70 random defects, by 0.55 eV on average (19% of those formation energies) and up to 1.3. After two, a third round did so in 8 of 50 others, by 0.47 eV on average (23% of those formation energies) and up to 1.0. A state with fewer than two unpaired electrons had our DFT code's light search for lower electronic states, and its standard one lowered none of 180 such states. In 139 defects, VASP's r²SCAN levels on the same structures differed by 0.02 eV on average (0.8% of the first layer's HSE06 gap).", "notes": ["In HSE06's charge +2, +1 and 0 a neighbouring C has moved into the vacant site and left its own, which makes another defect. So a level between such a charge and another joins two different defects.", "At a level outside the gap of 4H-SiC, one of the two charges would in time give its carrier to those bands. It stays at the defect here, since this thin cell's gap is wider or its own atoms hold it."], "conventions": "Edges, levels and orbitals count from each functional's own valence edge of 4H-SiC, where that layer comes nearest to the defect. A formation energy has the Fermi level there, and exchanges atoms with Si. A solid element has its r²SCAN structure, a dense k-mesh, and no spin unless it's Cr, Mn, Fe, Co or Ni. Atoms keep their numbers in the clean stack. The near atoms' places count from the defect's centre, with z across the layers. Each is at its periodic image nearest that, so a bond may cross the cell's edge. An IAO charge is an atom's charge in our DFT code's intrinsic atomic orbitals. A distortion includes any shift of whole layers against each other, which so small a cell can exaggerate.", "the_site_in_the_clean_stack_in_HSE06": {"atoms": [{"atom": "Si119", "bonds_angstrom": ["C 1.882", "C 1.885", "C 1.894", "C 1.897"], "bond_angles_degrees": [108.7, 109.3, 109.3, 109.4, 109.5, 110.6], "iao_charge": 1.05}], "distances_between_its_neighbours_angstrom": [3.07, 3.08, 3.08, 3.08, 3.08, 3.12]}, "band_edges_eV": {"HSE06": {"4H-SiC": {"valence": 0.0, "conduction": 3.13}, "amorphous SiO₂": {"valence": -2.39, "conduction": 5.08}}, "HISS": {"4H-SiC": {"valence": 0.0, "conduction": 3.67}, "amorphous SiO₂": {"valence": -2.72, "conduction": 5.83}}, "TASK": {"4H-SiC": {"valence": 0.0, "conduction": 2.96}, "amorphous SiO₂": {"valence": -2.21, "conduction": 6.28}}, "r²SCAN": {"4H-SiC": {"valence": 0.0, "conduction": 2.6}, "amorphous SiO₂": {"valence": -1.99, "conduction": 4.37}}, "G₀W₀ from HSE06, in the bulk crystal, on HSE06's scale, with no like correction to the defect's levels": {"known_error": "G₀W₀'s edges aren't shown to be better than the hybrids'. It has no vertex terms or vibrations, its gap of Si is 1.41 eV, or 26% over the 1.12 measured at room temperature, and a start from r²SCAN made seven crystals' gaps 6 to 15% narrower.", "4H-SiC": {"valence": -0.68, "conduction": 3.01}}}, "lowest held charges as the Fermi level rises through the gap of 4H-SiC": {"HSE06": ["+2", "+1", "0", "−1", "−2", "−3"], "HISS": ["+2", "+1", "−1", "−2", "−3"], "TASK": ["+2", "+1", "−1", "−2", "−3"], "r²SCAN": ["+2", "+1", "−1", "−2", "−3"]}, "charge_transition_levels": [{"charges": "+2/+1", "eV": {"HSE06": 1.14, "HISS": 1.29, "TASK": 0.89, "r²SCAN": 0.77}, "against 4H-SiC": {"in the gap": ["HSE06", "HISS", "TASK", "r²SCAN"]}, "in_HSE06": {"both_charges_can_be_the_lowest": true, "mass_weighted_distortion_angstrom_root_u": 0.8, "from the edges of 4H-SiC, eV": {"over_valence": 1.14, "under_conduction": 2.0}, "from the edges of amorphous SiO₂, eV": {"over_valence": 3.53, "under_conduction": 3.94}, "at the fixed atoms of charge +2": {"vertical_level_eV": 1.51, "relaxation_energy_eV": 0.37}, "at the fixed atoms of charge +1": {"vertical_level_eV": 0.75, "relaxation_energy_eV": 0.38}, "eV in a cell of twice the area": 1.17}}, {"charges": "+1/0", "eV": {"HSE06": 2.02, "HISS": 2.35, "TASK": 1.81, "r²SCAN": 1.62}, "against 4H-SiC": {"in the gap": ["HSE06", "HISS", "TASK", "r²SCAN"]}, "in_HSE06": {"both_charges_can_be_the_lowest": true, "mass_weighted_distortion_angstrom_root_u": 1.9, "from the edges of 4H-SiC, eV": {"over_valence": 2.02, "under_conduction": 1.11}, "from the edges of amorphous SiO₂, eV": {"over_valence": 4.41, "under_conduction": 3.06}, "at the fixed atoms of charge +1": {"vertical_level_eV": 2.58, "relaxation_energy_eV": 0.55}, "at the fixed atoms of charge 0": {"vertical_level_eV": 1.46, "relaxation_energy_eV": 0.57}, "eV in a cell of twice the area": 2.02}}, {"charges": "+1/−1", "eV": {"HSE06": 2.1, "HISS": 2.25, "TASK": 1.38, "r²SCAN": 1.43}, "against 4H-SiC": {"in the gap": ["HSE06", "HISS", "TASK", "r²SCAN"]}}, {"charges": "0/−1", "eV": {"HSE06": 2.17, "HISS": 2.15, "TASK": 0.95, "r²SCAN": 1.25}, "against 4H-SiC": {"in the gap": ["HSE06", "HISS", "TASK", "r²SCAN"]}, "in_HSE06": {"both_charges_can_be_the_lowest": true, "mass_weighted_distortion_angstrom_root_u": 9.6, "note": "The two charges differ in their bonds, so the distortion and any relaxation energy include that rebonding, which may have a barrier.", "from the edges of 4H-SiC, eV": {"over_valence": 2.17, "under_conduction": 0.96}, "from the edges of amorphous SiO₂, eV": {"over_valence": 4.56, "under_conduction": 2.91}, "at the fixed atoms of charge 0": {"vertical_level_eV": 3.12, "relaxation_energy_eV": 0.95}, "at the fixed atoms of charge −1": {"vertical_level_eV": 1.07, "relaxation_energy_eV": 1.1}, "eV in a cell of twice the area": 2.19}}, {"charges": "−1/−2", "eV": {"HSE06": 2.41, "HISS": 2.85, "TASK": 2.0, "r²SCAN": 2.02}, "against 4H-SiC": {"in the gap": ["HSE06", "HISS", "TASK", "r²SCAN"]}, "in_HSE06": {"both_charges_can_be_the_lowest": true, "mass_weighted_distortion_angstrom_root_u": 1.1, "from the edges of 4H-SiC, eV": {"over_valence": 2.41, "under_conduction": 0.73}, "from the edges of amorphous SiO₂, eV": {"over_valence": 4.8, "under_conduction": 2.67}, "at the fixed atoms of charge −1": {"vertical_level_eV": 2.82, "relaxation_energy_eV": 0.42}, "at the fixed atoms of charge −2": {"vertical_level_eV": 2.02, "relaxation_energy_eV": 0.39}, "eV in a cell of twice the area": 2.45}}, {"charges": "−2/−3", "eV": {"HSE06": 2.88, "HISS": 3.33, "TASK": 2.55, "r²SCAN": 2.52}, "against 4H-SiC": {"in the gap": ["HSE06", "HISS", "TASK", "r²SCAN"]}, "in_HSE06": {"both_charges_can_be_the_lowest": true, "mass_weighted_distortion_angstrom_root_u": 0.9, "from the edges of 4H-SiC, eV": {"over_valence": 2.88, "under_conduction": 0.25}, "from the edges of amorphous SiO₂, eV": {"over_valence": 5.28, "under_conduction": 2.2}, "at the fixed atoms of charge −2": {"vertical_level_eV": 3.23, "relaxation_energy_eV": 0.35}, "at the fixed atoms of charge −3": {"vertical_level_eV": 2.53, "relaxation_energy_eV": 0.35}, "eV in a cell of twice the area": 2.88}}, {"charges": "−3/−4", "eV": {"HSE06": 3.41, "HISS": 3.93, "TASK": 3.11, "r²SCAN": 3.03}, "against 4H-SiC": {"over the conduction edge": ["HSE06", "HISS", "TASK", "r²SCAN"]}, "in_HSE06": {"both_charges_can_be_the_lowest": true, "mass_weighted_distortion_angstrom_root_u": 0.9, "from the edges of 4H-SiC, eV": {"over_valence": 3.41, "under_conduction": -0.28}, "from the edges of amorphous SiO₂, eV": {"over_valence": 5.8, "under_conduction": 1.67}, "at the fixed atoms of charge −3": {"vertical_level_eV": 3.85, "relaxation_energy_eV": 0.44}, "at the fixed atoms of charge −4": {"vertical_level_eV": 3.03, "relaxation_energy_eV": 0.38}, "eV in a cell of twice the area": 3.39}}], "U = E(q+1) + E(q−1) − 2E(q), in eV, by q": {"+1": {"HSE06": 0.88, "HISS": 1.06, "TASK": 0.92, "r²SCAN": 0.85}, "0": {"HSE06": 0.15, "HISS": -0.19, "TASK": -0.85, "r²SCAN": -0.36}, "−1": {"HSE06": 0.23, "HISS": 0.7, "TASK": 1.04, "r²SCAN": 0.77}, "−2": {"HSE06": 0.48, "HISS": 0.48, "TASK": 0.55, "r²SCAN": 0.5}, "−3": {"HSE06": 0.53, "HISS": 0.6, "TASK": 0.56, "r²SCAN": 0.51}}, "charge_states": [{"charge": "+2", "formation_energy_eV": {"HSE06": 4.07, "HISS": 4.15, "r²SCAN": 4.83}, "in_HSE06": {"net_spin_moment_mu_B": 0, "atoms": [{"atom": "C106", "bonds_angstrom": {"C120": 1.509, "Si87": 1.955, "Si99": 1.969, "Si105": 1.975}, "bond_angles_degrees": [101.2, 102.8, 102.9, 104.3, 120.8, 122.0], "iao_charge": -0.72, "iao_charge_in_the_clean_stack": -1.06}, {"atom": "C126", "bonds_angstrom": {"C120": 1.529, "Si107": 1.944, "Si125": 1.968, "Si139": 1.974}, "bond_angles_degrees": [99.9, 100.9, 104.2, 105.0, 121.7, 122.7], "iao_charge": -0.73, "iao_charge_in_the_clean_stack": -1.06}, {"atom": "C138", "bonds_angstrom": {"C120": 1.507, "Si151": 1.938, "Si131": 1.957, "Si137": 1.971}, "bond_angles_degrees": [100.4, 103.6, 103.6, 106.4, 118.7, 121.6], "iao_charge": -0.74, "iao_charge_in_the_clean_stack": -1.08}, {"atom": "C120", "bonds_angstrom": {"C138": 1.507, "C106": 1.509, "C126": 1.529}, "bond_angles_degrees": [119.0, 119.5, 119.8], "iao_charge": 0.17, "iao_charge_in_the_clean_stack": -1.07}, {"atom": "Si109", "bonds_angstrom": {"C88": 1.844, "C110": 1.845, "C100": 1.85}, "bond_angles_degrees": [110.1, 113.2, 113.4], "iao_charge": 0.92, "iao_charge_in_the_clean_stack": 1.07}, {"atom": "Si127", "bonds_angstrom": {"C128": 1.847, "C108": 1.856, "C140": 1.861}, "bond_angles_degrees": [109.1, 112.7, 113.7], "iao_charge": 0.89, "iao_charge_in_the_clean_stack": 1.07}, {"atom": "Si141", "bonds_angstrom": {"C152": 1.86, "C142": 1.865, "C132": 1.871}, "bond_angles_degrees": [108.1, 109.7, 110.7], "iao_charge": 0.82, "iao_charge_in_the_clean_stack": 1.07}], "distances_across_the_defect_angstrom": {"C138–C120": 1.51, "C106–C120": 1.51, "C126–C120": 1.53, "C106–C138": 2.61, "C126–C138": 2.61, "C106–C126": 2.63}, "new_bonds_angstrom": {"C106–C120": 1.51, "C120–C126": 1.53, "C120–C138": 1.51}, "broken_bonds_angstrom": {"Si109–C120": 3.58, "C120–Si127": 3.58, "C120–Si141": 3.5}, "largest_move_of_a_host_atom_angstrom": {"within 5 Å": 2.39, "beyond": 0.11}, "localised_orbitals": [{"eV": 1.41, "spin": "both", "filling": 0.0, "share_on_the_near_atoms": 0.77, "largest_shares": {"C120": 0.33, "C106": 0.06, "C138": 0.06, "C126": 0.06}}, {"eV": 2.01, "spin": "both", "filling": 0.0, "share_on_the_near_atoms": 0.54, "largest_shares": {"Si109": 0.23, "Si127": 0.19, "Si141": 0.07, "C100": 0.05}}, {"eV": 2.45, "spin": "both", "filling": 0.0, "share_on_the_near_atoms": 0.53, "largest_shares": {"Si141": 0.22, "Si127": 0.14, "Si109": 0.1, "C108": 0.04}}], "included_correction_for_periodic_images_eV": 0.31, "near_atoms_angstrom": {"C120": [-0.02, -0.49, -0.03], "C138": [-0.75, -0.61, 1.28], "C126": [1.51, -0.6, -0.03], "C106": [-0.78, -0.61, -1.33], "Si151": [0.08, 0.09, 2.88], "Si131": [-2.63, -0.06, 1.45], "Si107": [2.57, -0.01, -1.55], "Si139": [2.63, 0.01, 1.47], "Si87": [0.01, -0.01, -3.01], "Si99": [-2.65, -0.02, -1.49], "Si141": [-0.84, 2.58, 1.42], "Si125": [1.7, -2.56, -0.01], "Si105": [-0.92, -2.57, -1.52], "Si137": [-0.93, -2.55, 1.54], "Si127": [1.81, 2.59, 0.01], "Si109": [-0.94, 2.59, -1.6], "C132": [-2.55, 1.82, 1.37], "C152": [0.03, 1.95, 2.94], "C108": [2.6, 1.89, -1.52], "C88": [-0.01, 1.89, -3.02], "C100": [-2.65, 1.88, -1.55], "C140": [2.67, 1.9, 1.51], "C128": [1.73, 4.44, -0.02], "C110": [-0.92, 4.43, -1.54], "C142": [-0.95, 4.44, 1.49]}}, "change of HSE06's formation energy in a cell of twice the area, eV": -0.04, "higher_forms_without_the_electronic_search": {"r²SCAN": [{"eV_higher": 0.09, "net_spin_moment_mu_B": 0, "new_bonds_angstrom": {"C106–C126": 1.51, "C120–C126": 1.55, "C126–C138": 1.52}, "broken_bonds_angstrom": {"Si107–C126": 3.51, "Si125–C126": 3.56, "C126–Si139": 3.55}}, {"eV_higher": 0.14, "net_spin_moment_mu_B": 0, "new_bonds_angstrom": {"C106–C138": 1.52, "C120–C138": 1.54, "C126–C138": 1.52}, "broken_bonds_angstrom": {"Si131–C138": 3.55, "Si137–C138": 3.6, "C138–Si151": 3.54}}]}}, {"charge": "+1", "formation_energy_eV": {"HSE06": 5.21, "HISS": 5.43, "r²SCAN": 5.59}, "in_HSE06": {"net_spin_moment_mu_B": 1, "atoms": [{"atom": "C106", "bonds_angstrom": {"C120": 1.561, "Si105": 1.912, "Si87": 1.919, "Si99": 1.934}, "bond_angles_degrees": [102.2, 103.3, 104.8, 106.2, 118.9, 120.1], "iao_charge": -0.75, "iao_charge_in_the_clean_stack": -1.06}, {"atom": "C126", "bonds_angstrom": {"C120": 1.577, "Si125": 1.907, "Si107": 1.913, "Si139": 1.939}, "bond_angles_degrees": [100.9, 101.3, 106.0, 106.6, 119.9, 120.8], "iao_charge": -0.76, "iao_charge_in_the_clean_stack": -1.06}, {"atom": "C138", "bonds_angstrom": {"C120": 1.557, "Si151": 1.907, "Si137": 1.913, "Si131": 1.922}, "bond_angles_degrees": [102.5, 104.2, 104.6, 108.3, 116.5, 119.5], "iao_charge": -0.77, "iao_charge_in_the_clean_stack": -1.08}, {"atom": "C120", "bonds_angstrom": {"C138": 1.557, "C106": 1.561, "C126": 1.577}, "bond_angles_degrees": [118.5, 118.8, 119.1], "iao_charge": -0.05, "iao_charge_in_the_clean_stack": -1.07}, {"atom": "Si109", "bonds_angstrom": {"C110": 1.846, "C88": 1.853, "C100": 1.855}, "bond_angles_degrees": [109.4, 112.6, 112.6], "iao_charge": 0.91, "iao_charge_in_the_clean_stack": 1.07}, {"atom": "Si127", "bonds_angstrom": {"C128": 1.846, "C108": 1.858, "C140": 1.863}, "bond_angles_degrees": [108.9, 112.5, 113.5], "iao_charge": 0.9, "iao_charge_in_the_clean_stack": 1.07}, {"atom": "Si141", "bonds_angstrom": {"C142": 1.864, "C152": 1.865, "C132": 1.873}, "bond_angles_degrees": [107.7, 109.2, 110.5], "iao_charge": 0.82, "iao_charge_in_the_clean_stack": 1.07}], "distances_across_the_defect_angstrom": {"C138–C120": 1.56, "C106–C120": 1.56, "C126–C120": 1.58, "C106–C138": 2.68, "C126–C138": 2.69, "C106–C126": 2.7}, "new_bonds_angstrom": {"C106–C120": 1.56, "C120–C126": 1.58, "C120–C138": 1.56}, "broken_bonds_angstrom": {"Si109–C120": 3.54, "C120–Si127": 3.55, "C120–Si141": 3.46}, "largest_move_of_a_host_atom_angstrom": {"within 5 Å": 2.35, "beyond": 0.13}, "hirshfeld_spins": {"C120": 0.46}, "hyperfine_couplings_MHz": [{"atom": "C120", "isotope": "C-13", "isotropic": 117.3, "principal_values": [55.4, 55.4, 241.2]}, {"atom": "Si137", "isotope": "Si-29", "isotropic": -65.5, "principal_values": [-76.9, -60.5, -59.1]}, {"atom": "Si105", "isotope": "Si-29", "isotropic": -64.2, "principal_values": [-74.5, -59.5, -58.5]}, {"atom": "C126", "isotope": "C-13", "isotropic": -21.4, "principal_values": [-24.8, -22.9, -16.4]}], "localised_orbitals": [{"eV": 0.88, "spin": "up", "filling": 1.0, "share_on_the_near_atoms": 0.77, "largest_shares": {"C120": 0.35, "C106": 0.06, "C138": 0.06, "C126": 0.06}}, {"eV": 2.41, "spin": "up", "filling": 0.0, "share_on_the_near_atoms": 0.55, "largest_shares": {"Si109": 0.22, "Si127": 0.2, "Si141": 0.07, "C100": 0.05}}, {"eV": 2.43, "spin": "down", "filling": 0.0, "share_on_the_near_atoms": 0.54, "largest_shares": {"Si109": 0.22, "Si127": 0.2, "Si141": 0.07, "C100": 0.05}}, {"eV": 2.69, "spin": "down", "filling": 0.0, "share_on_the_near_atoms": 0.69, "largest_shares": {"C120": 0.29}}], "included_correction_for_periodic_images_eV": 0.08, "near_atoms_angstrom": {"C120": [-0.02, -0.46, -0.03], "C138": [-0.78, -0.64, 1.32], "C126": [1.55, -0.63, -0.03], "C106": [-0.8, -0.63, -1.37], "Si151": [0.06, 0.09, 2.87], "Si131": [-2.61, -0.06, 1.45], "Si107": [2.57, -0.01, -1.53], "Si87": [0.0, -0.01, -3.0], "Si139": [2.62, 0.01, 1.45], "Si99": [-2.63, -0.02, -1.5], "Si125": [1.71, -2.53, -0.01], "Si141": [-0.84, 2.59, 1.4], "Si105": [-0.92, -2.54, -1.52], "Si137": [-0.93, -2.53, 1.54], "Si127": [1.81, 2.59, 0.0], "Si109": [-0.93, 2.59, -1.58], "C132": [-2.55, 1.83, 1.36], "C152": [0.03, 1.95, 2.92], "C108": [2.6, 1.89, -1.53], "C88": [0.0, 1.89, -3.02], "C100": [-2.65, 1.88, -1.55], "C140": [2.67, 1.9, 1.5], "C128": [1.73, 4.44, -0.02], "C142": [-0.95, 4.44, 1.49], "C110": [-0.92, 4.43, -1.55]}}, "change of HSE06's formation energy in a cell of twice the area, eV": -0.02, "higher_forms_without_the_electronic_search": {"r²SCAN": [{"eV_higher": 0.13, "net_spin_moment_mu_B": 1, "new_bonds_angstrom": {"C106–C126": 1.56, "C120–C126": 1.59, "C126–C138": 1.57}, "broken_bonds_angstrom": {"Si107–C126": 3.47, "Si125–C126": 3.53, "C126–Si139": 3.51}}, {"eV_higher": 0.17, "net_spin_moment_mu_B": 1, "new_bonds_angstrom": {"C106–C138": 1.58, "C120–C138": 1.58, "C126–C138": 1.58}, "broken_bonds_angstrom": {"Si131–C138": 3.5, "Si137–C138": 3.57, "C138–Si151": 3.46}}]}}, {"charge": "0", "formation_energy_eV": {"HSE06": 7.24, "HISS": 7.78, "r²SCAN": 7.21}, "in_HSE06": {"net_spin_moment_mu_B": 2, "atoms": [{"atom": "C106", "bonds_angstrom": {"C120": 1.566, "Si105": 1.915, "Si87": 1.917, "Si99": 1.944}, "bond_angles_degrees": [102.0, 102.8, 104.8, 106.4, 118.8, 120.6], "iao_charge": -0.75, "iao_charge_in_the_clean_stack": -1.06}, {"atom": "C126", "bonds_angstrom": {"C120": 1.576, "Si107": 1.908, "Si125": 1.908, "Si139": 1.953}, "bond_angles_degrees": [101.0, 101.1, 106.0, 106.9, 119.3, 121.3], "iao_charge": -0.76, "iao_charge_in_the_clean_stack": -1.06}, {"atom": "C138", "bonds_angstrom": {"C120": 1.554, "Si137": 1.91, "Si151": 1.913, "Si131": 1.919}, "bond_angles_degrees": [103.0, 104.5, 104.9, 108.7, 116.2, 118.5], "iao_charge": -0.78, "iao_charge_in_the_clean_stack": -1.08}, {"atom": "C120", "bonds_angstrom": {"C138": 1.554, "C106": 1.566, "C126": 1.576}, "bond_angles_degrees": [118.0, 118.7, 119.5], "iao_charge": -0.04, "iao_charge_in_the_clean_stack": -1.07}, {"atom": "Si109", "bonds_angstrom": {"C100": 1.865, "C110": 1.875, "C88": 1.891}, "bond_angles_degrees": [107.8, 109.1, 113.2], "iao_charge": 0.74, "iao_charge_in_the_clean_stack": 1.07}, {"atom": "Si127", "bonds_angstrom": {"C128": 1.876, "C140": 1.881, "C108": 1.913}, "bond_angles_degrees": [106.4, 106.9, 114.0], "iao_charge": 0.77, "iao_charge_in_the_clean_stack": 1.07}, {"atom": "Si141", "bonds_angstrom": {"C142": 1.9, "C152": 1.915, "C132": 1.934}, "bond_angles_degrees": [102.8, 105.2, 105.8], "iao_charge": 0.77, "iao_charge_in_the_clean_stack": 1.07}], "distances_across_the_defect_angstrom": {"C138–C120": 1.55, "C106–C120": 1.57, "C126–C120": 1.58, "C126–C138": 2.68, "C106–C138": 2.68, "C106–C126": 2.71}, "new_bonds_angstrom": {"C106–C120": 1.57, "C120–C126": 1.58, "C120–C138": 1.55}, "broken_bonds_angstrom": {"Si109–C120": 3.52, "C120–Si127": 3.5, "C120–Si141": 3.34}, "largest_move_of_a_host_atom_angstrom": {"within 5 Å": 2.35, "beyond": 0.14}, "hirshfeld_spins": {"C120": 0.47, "Si109": 0.29, "Si127": 0.18, "Si141": 0.11}, "hyperfine_couplings_MHz": [{"atom": "Si109", "isotope": "Si-29", "isotropic": -195.4, "principal_values": [-238.8, -174.2, -173.2]}, {"atom": "Si127", "isotope": "Si-29", "isotropic": -130.1, "principal_values": [-154.8, -118.6, -117.0]}, {"atom": "C120", "isotope": "C-13", "isotropic": 58.2, "principal_values": [27.2, 27.6, 119.9]}, {"atom": "Si141", "isotope": "Si-29", "isotropic": 34.0, "principal_values": [29.5, 33.7, 38.7]}], "localised_orbitals": [{"eV": 1.25, "spin": "up", "filling": 1.0, "share_on_the_near_atoms": 0.77, "largest_shares": {"C120": 0.35, "C138": 0.07, "C106": 0.06, "C126": 0.06}}, {"eV": 1.63, "spin": "up", "filling": 1.0, "share_on_the_near_atoms": 0.56, "largest_shares": {"Si109": 0.25, "Si127": 0.16, "Si141": 0.1, "C100": 0.05}}, {"eV": 3.0, "spin": "down", "filling": 0.0, "share_on_the_near_atoms": 0.55, "largest_shares": {"Si109": 0.21, "Si127": 0.15, "Si141": 0.1, "C100": 0.04}}, {"eV": 3.08, "spin": "down", "filling": 0.0, "share_on_the_near_atoms": 0.68, "largest_shares": {"C120": 0.27}}], "included_correction_for_periodic_images_eV": 0.0, "near_atoms_angstrom": {"C120": [-0.01, -0.46, -0.02], "C138": [-0.76, -0.65, 1.32], "C126": [1.56, -0.63, -0.02], "C106": [-0.8, -0.63, -1.36], "Si151": [0.08, 0.09, 2.88], "Si141": [-0.7, 2.54, 1.27], "Si131": [-2.59, -0.05, 1.44], "Si107": [2.57, 0.0, -1.51], "Si87": [-0.01, 0.0, -2.99], "Si139": [2.65, 0.02, 1.47], "Si99": [-2.64, -0.01, -1.51], "Si125": [1.72, -2.53, -0.01], "Si105": [-0.92, -2.53, -1.52], "Si137": [-0.91, -2.54, 1.54], "Si127": [1.74, 2.57, 0.11], "Si109": [-0.98, 2.57, -1.54], "C132": [-2.49, 1.82, 1.33], "C152": [0.05, 1.94, 2.93], "C108": [2.57, 1.9, -1.48], "C88": [-0.03, 1.9, -3.03], "C100": [-2.71, 1.88, -1.6], "C140": [2.74, 1.9, 1.55], "C142": [-0.91, 4.42, 1.46], "C128": [1.75, 4.44, -0.02], "C110": [-0.93, 4.45, -1.57]}}, "change of HSE06's formation energy in a cell of twice the area, eV": -0.02, "higher_forms_without_the_electronic_search": {"r²SCAN": [{"eV_higher": 0.03, "net_spin_moment_mu_B": 2, "new_bonds_angstrom": {"C106–C120": 1.56, "Si109–C126": 1.91, "C120–C126": 1.59, "C120–C138": 1.57, "C126–Si127": 1.97, "C126–Si141": 1.9}, "broken_bonds_angstrom": {"Si107–C126": 3.49, "Si109–C120": 2.84, "C120–Si127": 3.17, "C120–Si141": 2.84, "Si125–C126": 4.64, "C126–Si139": 3.54}}, {"eV_higher": 0.15, "net_spin_moment_mu_B": 2, "new_bonds_angstrom": {"C106–C138": 1.58, "C120–C138": 1.58, "C126–C138": 1.57, "Si131–Si137": 2.63}, "broken_bonds_angstrom": {"Si131–C138": 3.43, "Si137–C138": 3.51, "C138–Si151": 3.49}}, {"eV_higher": 0.24, "net_spin_moment_mu_B": 2, "new_bonds_angstrom": {"C106–C120": 1.59, "C106–C126": 1.57, "C106–C138": 1.59}, "broken_bonds_angstrom": {"Si87–C106": 3.41, "Si99–C106": 3.46, "Si105–C106": 3.53}}, {"eV_higher": 0.39, "net_spin_moment_mu_B": 2}, {"eV_higher": 0.46, "net_spin_moment_mu_B": 0, "new_bonds_angstrom": {"C106–C120": 1.56, "C120–C126": 1.61, "C120–C138": 1.57}, "broken_bonds_angstrom": {"Si109–C120": 3.37, "C120–Si127": 3.49, "C120–Si141": 3.36}}, {"eV_higher": 0.68, "net_spin_moment_mu_B": 4}, {"eV_higher": 1.4, "net_spin_moment_mu_B": 0}]}}, {"charge": "−1", "formation_energy_eV": {"HSE06": 9.41, "HISS": 9.93, "r²SCAN": 8.46}, "in_HSE06": {"net_spin_moment_mu_B": 3, "atoms": [{"atom": "C106", "bonds_angstrom": {"Si87": 1.829, "Si99": 1.83, "Si105": 1.838}, "bond_angles_degrees": [113.4, 113.8, 114.5], "iao_charge": -0.92, "iao_charge_in_the_clean_stack": -1.06}, {"atom": "C126", "bonds_angstrom": {"Si107": 1.826, "Si139": 1.833, "Si125": 1.838}, "bond_angles_degrees": [112.5, 114.8, 115.1], "iao_charge": -0.92, "iao_charge_in_the_clean_stack": -1.06}, {"atom": "C138", "bonds_angstrom": {"Si131": 1.826, "Si137": 1.826, "Si151": 1.832}, "bond_angles_degrees": [111.7, 114.6, 119.0], "iao_charge": -0.94, "iao_charge_in_the_clean_stack": -1.08}, {"atom": "C120", "bonds_angstrom": {"Si141": 1.821, "Si127": 1.826, "Si109": 1.831}, "bond_angles_degrees": [112.2, 113.9, 115.8], "iao_charge": -0.92, "iao_charge_in_the_clean_stack": -1.07}], "distances_across_the_defect_angstrom": {"C126–C120": 3.32, "C106–C126": 3.33, "C106–C120": 3.33, "C126–C138": 3.37, "C106–C138": 3.37, "C138–C120": 3.42}, "largest_move_of_a_host_atom_angstrom": {"within 5 Å": 0.2, "beyond": 0.03}, "hirshfeld_spins": {"C126": 0.49, "C106": 0.48, "C120": 0.48, "C138": 0.47}, "hyperfine_couplings_MHz": [{"atom": "C120", "isotope": "C-13", "isotropic": 47.2, "principal_values": [29.7, 29.9, 81.9]}, {"atom": "C106", "isotope": "C-13", "isotropic": 46.3, "principal_values": [28.7, 28.8, 81.5]}, {"atom": "C126", "isotope": "C-13", "isotropic": 45.3, "principal_values": [27.5, 27.5, 81.0]}, {"atom": "C138", "isotope": "C-13", "isotropic": 39.3, "principal_values": [21.8, 22.0, 74.0]}], "localised_orbitals": [{"eV": 0.49, "spin": "up", "filling": 1.0, "share_on_the_near_atoms": 0.59, "largest_shares": {"C106": 0.16, "C120": 0.15, "C126": 0.1, "C138": 0.08}}, {"eV": 0.53, "spin": "up", "filling": 1.0, "share_on_the_near_atoms": 0.57, "largest_shares": {"C106": 0.19, "C120": 0.14, "C138": 0.09, "C126": 0.06}}, {"eV": 0.6, "spin": "up", "filling": 1.0, "share_on_the_near_atoms": 0.52, "largest_shares": {"C126": 0.2, "C138": 0.12, "C120": 0.08, "C156": 0.06}}, {"eV": 0.86, "spin": "down", "filling": 1.0, "share_on_the_near_atoms": 0.67, "largest_shares": {"C120": 0.14, "C106": 0.14, "C126": 0.13, "C138": 0.12}}, {"eV": 2.7, "spin": "down", "filling": 0.0, "share_on_the_near_atoms": 0.74, "largest_shares": {"C138": 0.4, "C120": 0.12}}, {"eV": 2.81, "spin": "down", "filling": 0.0, "share_on_the_near_atoms": 0.75, "largest_shares": {"C106": 0.38, "C126": 0.1, "C120": 0.09}}, {"eV": 2.88, "spin": "down", "filling": 0.0, "share_on_the_near_atoms": 0.75, "largest_shares": {"C126": 0.32, "C120": 0.23}}], "included_correction_for_periodic_images_eV": 0.08, "near_atoms_angstrom": {"C126": [1.92, -0.68, -0.01], "C106": [-0.97, -0.69, -1.66], "C120": [0.03, 2.05, -0.04], "C138": [-0.97, -0.72, 1.71], "Si151": [0.03, 0.09, 3.02], "Si141": [-0.87, 2.51, 1.47], "Si125": [1.73, -2.51, -0.01], "Si87": [-0.01, 0.0, -3.05], "Si131": [-2.66, -0.06, 1.52], "Si107": [2.65, 0.0, -1.54], "Si139": [2.68, 0.02, 1.5], "Si109": [-0.89, 2.5, -1.56], "Si99": [-2.67, -0.01, -1.53], "Si105": [-0.91, -2.52, -1.52], "Si127": [1.8, 2.51, -0.01], "Si137": [-0.93, -2.54, 1.56], "C132": [-2.61, 1.82, 1.42]}}, "change of HSE06's formation energy in a cell of twice the area, eV": 0.01, "higher_forms_without_the_electronic_search": {"HSE06": [{"eV_higher": 0.2, "net_spin_moment_mu_B": 1}], "r²SCAN": [{"eV_higher": 0.18, "net_spin_moment_mu_B": 1}, {"eV_higher": 1.01, "net_spin_moment_mu_B": 1, "new_bonds_angstrom": {"C106–C120": 1.58, "Si109–Si141": 2.58, "C120–C126": 1.59, "C120–C138": 1.56, "Si127–Si141": 2.53}, "broken_bonds_angstrom": {"Si109–C120": 3.48, "C120–Si127": 3.48, "C120–Si141": 3.22}}, {"eV_higher": 1.5, "net_spin_moment_mu_B": 3, "new_bonds_angstrom": {"C106–C126": 1.57, "C120–C126": 1.59, "C126–C138": 1.57}, "broken_bonds_angstrom": {"Si107–C126": 3.37, "Si125–C126": 3.37, "C126–Si139": 3.43}}, {"eV_higher": 1.53, "net_spin_moment_mu_B": 3, "new_bonds_angstrom": {"C106–C120": 1.57, "C120–C126": 1.59, "C120–C138": 1.57}, "broken_bonds_angstrom": {"Si109–C120": 3.41, "C120–Si127": 3.42, "C120–Si141": 3.38}}, {"eV_higher": 1.62, "net_spin_moment_mu_B": 3, "new_bonds_angstrom": {"C106–C138": 1.58, "C120–C138": 1.58, "C126–C138": 1.57}, "broken_bonds_angstrom": {"Si131–C138": 3.43, "Si137–C138": 3.5, "C138–Si151": 3.36}}]}}, {"charge": "−2", "formation_energy_eV": {"HSE06": 11.81, "HISS": 12.79, "r²SCAN": 10.48}, "in_HSE06": {"net_spin_moment_mu_B": 2, "atoms": [{"atom": "C106", "bonds_angstrom": {"Si87": 1.789, "Si99": 1.805, "Si105": 1.816}, "bond_angles_degrees": [111.2, 113.4, 113.8], "iao_charge": -1.09, "iao_charge_in_the_clean_stack": -1.06}, {"atom": "C126", "bonds_angstrom": {"Si107": 1.823, "Si139": 1.835, "Si125": 1.838}, "bond_angles_degrees": [113.6, 115.4, 115.7], "iao_charge": -0.87, "iao_charge_in_the_clean_stack": -1.06}, {"atom": "C138", "bonds_angstrom": {"Si151": 1.771, "Si137": 1.783, "Si131": 1.788}, "bond_angles_degrees": [110.7, 115.1, 120.1], "iao_charge": -1.21, "iao_charge_in_the_clean_stack": -1.08}, {"atom": "C120", "bonds_angstrom": {"Si127": 1.824, "Si141": 1.825, "Si109": 1.825}, "bond_angles_degrees": [113.0, 114.4, 116.8], "iao_charge": -0.88, "iao_charge_in_the_clean_stack": -1.07}], "distances_across_the_defect_angstrom": {"C106–C120": 3.31, "C106–C126": 3.31, "C126–C120": 3.37, "C106–C138": 3.39, "C126–C138": 3.41, "C138–C120": 3.47}, "largest_move_of_a_host_atom_angstrom": {"within 5 Å": 0.24, "beyond": 0.08}, "hirshfeld_spins": {"C126": 0.54, "C120": 0.52, "C106": 0.19}, "hyperfine_couplings_MHz": [{"atom": "C120", "isotope": "C-13", "isotropic": 66.7, "principal_values": [37.6, 38.4, 124.3]}, {"atom": "C126", "isotope": "C-13", "isotropic": 64.7, "principal_values": [34.8, 35.3, 124.0]}, {"atom": "C106", "isotope": "C-13", "isotropic": 41.2, "principal_values": [30.6, 31.1, 61.8]}, {"atom": "Si127", "isotope": "Si-29", "isotropic": 15.1, "principal_values": [14.1, 15.3, 15.9]}], "localised_orbitals": [{"eV": 1.09, "spin": "down", "filling": 1.0, "share_on_the_near_atoms": 0.62, "largest_shares": {"C106": 0.18, "C138": 0.15, "C120": 0.08, "C126": 0.07}}, {"eV": 1.39, "spin": "up", "filling": 1.0, "share_on_the_near_atoms": 0.7, "largest_shares": {"C106": 0.39, "C120": 0.07, "C126": 0.06}}, {"eV": 1.86, "spin": "up", "filling": 1.0, "share_on_the_near_atoms": 0.7, "largest_shares": {"C138": 0.44, "C106": 0.1}}, {"eV": 2.18, "spin": "down", "filling": 1.0, "share_on_the_near_atoms": 0.72, "largest_shares": {"C138": 0.33, "C106": 0.22}}, {"eV": 3.1, "spin": "down", "filling": 0.0, "share_on_the_near_atoms": 0.74, "largest_shares": {"C120": 0.22, "C126": 0.18, "C106": 0.16, "C138": 0.03}}, {"eV": 3.42, "spin": "down", "filling": 0.0, "share_on_the_near_atoms": 0.74, "largest_shares": {"C126": 0.31, "C120": 0.25}}], "included_correction_for_periodic_images_eV": 0.3, "near_atoms_angstrom": {"C106": [-0.94, -0.65, -1.64], "C126": [1.95, -0.7, -0.02], "C120": [0.03, 2.08, -0.05], "C138": [-0.96, -0.72, 1.75], "Si151": [-0.01, 0.06, 3.03], "Si141": [-0.88, 2.49, 1.48], "Si105": [-0.91, -2.47, -1.52], "Si99": [-2.62, -0.02, -1.53], "Si87": [-0.03, -0.01, -3.04], "Si131": [-2.62, -0.08, 1.54], "Si125": [1.72, -2.52, 0.0], "Si107": [2.65, 0.0, -1.55], "Si139": [2.68, 0.02, 1.51], "Si109": [-0.89, 2.5, -1.57], "Si127": [1.8, 2.51, -0.02], "Si137": [-0.94, -2.5, 1.58], "C132": [-2.61, 1.81, 1.42]}}, "change of HSE06's formation energy in a cell of twice the area, eV": 0.05, "higher_forms_without_the_electronic_search": {"r²SCAN": [{"eV_higher": 0.61, "net_spin_moment_mu_B": 0}, {"eV_higher": 1.81, "net_spin_moment_mu_B": 0, "new_bonds_angstrom": {"C106–C120": 1.63, "Si109–Si141": 2.48, "C120–C126": 1.63, "C120–C138": 1.6, "Si127–Si141": 2.46}, "broken_bonds_angstrom": {"Si109–C120": 3.36, "C120–Si127": 3.35, "C120–Si141": 2.95}}]}}, {"charge": "−3", "formation_energy_eV": {"HSE06": 14.7, "HISS": 16.12, "r²SCAN": 13.0}, "in_HSE06": {"net_spin_moment_mu_B": 1, "atoms": [{"atom": "C106", "bonds_angstrom": {"Si87": 1.771, "Si105": 1.783, "Si99": 1.784}, "bond_angles_degrees": [112.4, 113.1, 114.8], "iao_charge": -1.18, "iao_charge_in_the_clean_stack": -1.06}, {"atom": "C126", "bonds_angstrom": {"Si107": 1.821, "Si139": 1.83, "Si125": 1.838}, "bond_angles_degrees": [113.4, 116.1, 116.4], "iao_charge": -0.85, "iao_charge_in_the_clean_stack": -1.06}, {"atom": "C138", "bonds_angstrom": {"Si151": 1.766, "Si137": 1.775, "Si131": 1.783}, "bond_angles_degrees": [111.5, 115.5, 121.7], "iao_charge": -1.22, "iao_charge_in_the_clean_stack": -1.08}, {"atom": "C120", "bonds_angstrom": {"Si127": 1.771, "Si141": 1.78, "Si109": 1.787}, "bond_angles_degrees": [110.5, 113.2, 115.1], "iao_charge": -1.18, "iao_charge_in_the_clean_stack": -1.07}], "distances_across_the_defect_angstrom": {"C106–C120": 3.31, "C126–C120": 3.32, "C106–C126": 3.35, "C106–C138": 3.43, "C126–C138": 3.44, "C138–C120": 3.46}, "largest_move_of_a_host_atom_angstrom": {"within 5 Å": 0.27, "beyond": 0.11}, "hirshfeld_spins": {"C126": 0.55}, "hyperfine_couplings_MHz": [{"atom": "C126", "isotope": "C-13", "isotropic": 129.1, "principal_values": [67.6, 67.7, 252.0]}, {"atom": "C120", "isotope": "C-13", "isotropic": 26.8, "principal_values": [20.9, 21.1, 38.6]}, {"atom": "Si107", "isotope": "Si-29", "isotropic": 33.2, "principal_values": [31.9, 32.7, 35.1]}, {"atom": "Si125", "isotope": "Si-29", "isotropic": 32.4, "principal_values": [31.1, 31.7, 34.3]}], "localised_orbitals": [{"eV": 2.44, "spin": "up", "filling": 1.0, "share_on_the_near_atoms": 0.71, "largest_shares": {"C138": 0.39, "C106": 0.1, "C120": 0.08}}, {"eV": 2.51, "spin": "down", "filling": 1.0, "share_on_the_near_atoms": 0.71, "largest_shares": {"C138": 0.38, "C106": 0.15}}, {"eV": 2.55, "spin": "up", "filling": 1.0, "share_on_the_near_atoms": 0.74, "largest_shares": {"C120": 0.31, "C106": 0.27}}, {"eV": 2.68, "spin": "down", "filling": 1.0, "share_on_the_near_atoms": 0.75, "largest_shares": {"C120": 0.34, "C106": 0.22}}, {"eV": 3.8, "spin": "down", "filling": 0.0, "share_on_the_near_atoms": 0.72, "largest_shares": {"C126": 0.48}}], "included_correction_for_periodic_images_eV": 0.69, "near_atoms_angstrom": {"C120": [0.05, 2.01, -0.04], "C106": [-0.96, -0.69, -1.65], "C126": [1.96, -0.7, -0.01], "C138": [-0.98, -0.74, 1.78], "Si141": [-0.84, 2.49, 1.42], "Si151": [-0.01, 0.07, 3.01], "Si87": [-0.04, -0.03, -3.02], "Si109": [-0.86, 2.48, -1.51], "Si99": [-2.61, -0.03, -1.53], "Si131": [-2.62, -0.08, 1.54], "Si125": [1.71, -2.52, -0.01], "Si105": [-0.92, -2.47, -1.53], "Si107": [2.64, 0.01, -1.55], "Si127": [1.75, 2.52, -0.02], "Si139": [2.68, 0.03, 1.5], "Si137": [-0.95, -2.5, 1.58], "C132": [-2.6, 1.81, 1.42]}}, "change of HSE06's formation energy in a cell of twice the area, eV": 0.05}, {"charge": "−4", "formation_energy_eV": {"HSE06": 18.11, "HISS": 20.04, "r²SCAN": 16.03}, "in_HSE06": {"net_spin_moment_mu_B": 0, "atoms": [{"atom": "C106", "bonds_angstrom": {"Si87": 1.764, "Si99": 1.772, "Si105": 1.78}, "bond_angles_degrees": [113.5, 114.3, 114.7], "iao_charge": -1.19, "iao_charge_in_the_clean_stack": -1.06}, {"atom": "C126", "bonds_angstrom": {"Si107": 1.766, "Si139": 1.774, "Si125": 1.779}, "bond_angles_degrees": [111.9, 114.4, 114.8], "iao_charge": -1.19, "iao_charge_in_the_clean_stack": -1.06}, {"atom": "C138", "bonds_angstrom": {"Si151": 1.761, "Si137": 1.774, "Si131": 1.775}, "bond_angles_degrees": [112.5, 117.0, 121.9], "iao_charge": -1.22, "iao_charge_in_the_clean_stack": -1.08}, {"atom": "C120", "bonds_angstrom": {"Si141": 1.765, "Si109": 1.769, "Si127": 1.772}, "bond_angles_degrees": [111.5, 113.5, 115.6], "iao_charge": -1.2, "iao_charge_in_the_clean_stack": -1.07}], "distances_across_the_defect_angstrom": {"C126–C120": 3.31, "C106–C120": 3.33, "C106–C126": 3.33, "C126–C138": 3.44, "C106–C138": 3.48, "C138–C120": 3.5}, "largest_move_of_a_host_atom_angstrom": {"within 5 Å": 0.32, "beyond": 0.12}, "localised_orbitals": [{"eV": 1.74, "spin": "both", "filling": 1.0, "share_on_the_near_atoms": 0.61, "largest_shares": {"C106": 0.15, "C120": 0.12, "C126": 0.12, "C138": 0.09}}, {"eV": 2.9, "spin": "both", "filling": 1.0, "share_on_the_near_atoms": 0.7, "largest_shares": {"C138": 0.39, "C106": 0.12}}, {"eV": 3.06, "spin": "both", "filling": 1.0, "share_on_the_near_atoms": 0.74, "largest_shares": {"C106": 0.28, "C126": 0.14, "C120": 0.14}}, {"eV": 3.2, "spin": "both", "filling": 1.0, "share_on_the_near_atoms": 0.73, "largest_shares": {"C126": 0.29, "C120": 0.28}}], "included_correction_for_periodic_images_eV": 1.22, "near_atoms_angstrom": {"C126": [1.91, -0.68, -0.01], "C120": [0.03, 2.03, -0.04], "C106": [-0.98, -0.69, -1.67], "C138": [-1.01, -0.75, 1.82], "Si141": [-0.85, 2.49, 1.42], "Si87": [-0.04, -0.03, -3.0], "Si125": [1.74, -2.45, -0.01], "Si151": [0.0, 0.07, 3.01], "Si107": [2.63, -0.03, -1.49], "Si139": [2.66, 0.0, 1.45], "Si109": [-0.87, 2.49, -1.5], "Si99": [-2.62, -0.03, -1.53], "Si105": [-0.91, -2.46, -1.52], "Si127": [1.74, 2.5, -0.02], "Si131": [-2.63, -0.08, 1.54], "Si137": [-0.94, -2.51, 1.58], "C132": [-2.61, 1.81, 1.42]}}, "change of HSE06's formation energy in a cell of twice the area, eV": 0.02}], "to_add_to_HSE06's_formation_energies_eV": {"with Si from 4H-SiC that is in equilibrium with the element C": -0.55}, "charges_tried_and_not_held": {"r²SCAN": {"+4": "a hole lay in the stack's own filled states, wholly or in part"}}, "agreement_of_the_functionals": {"formation_energies_of_one_sign": "7 of 7"}, "run_times": ["r²SCAN relaxation in our DFT code, 37 runs (246 to 247 atoms): 31 to 453 s each on 16 vCPUs (AMD EPYC, AMD EPYC 9755, Intel Xeon, Intel Xeon 6975P-C, Intel Xeon Platinum 8488C).", "search of the defect's forms with the learned potential PET-MAD, 2 runs (246 atoms): 420 to 485 s each on 16 vCPUs (AMD EPYC, Intel Xeon).", "r²SCAN single point with a search for lower states in our DFT code, 8 runs (246 to 247 atoms): 78 to 658 s each on 16 vCPUs (AMD EPYC, AMD EPYC 9755, Intel Xeon).", "r²SCAN rough single points on the proposed forms in our DFT code, 6 runs (246 atoms): 84 to 216 s each on 16 vCPUs (AMD EPYC, Intel Xeon, Intel Xeon 6975P-C).", "relaxations with a learned potential, and not DFT, 14 runs (246 atoms): 7 to 15 s each on one shared H100.", "HSE06 relaxation in our DFT code, 10 runs (246 to 247 atoms): 183 to 1,063 s each on 16 vCPUs (AMD EPYC, Intel Xeon, Intel Xeon 6975P-C).", "HSE06 single point with a search for lower states in our DFT code (247 atoms): 29 s on one H200.", "HSE06 single point with a search for lower states in our DFT code, 19 runs (246 atoms): 686 to 10,402 s each on 16 vCPUs (AMD EPYC, AMD EPYC 9755, Intel Xeon).", "HISS single point with a search for lower states in our DFT code, 7 runs (246 atoms): 953 to 7,416 s each on 16 vCPUs (Intel Xeon).", "HISS single point with a search for lower states in our DFT code (247 atoms): 47 s on one H200.", "TASK single point with a search for lower states in our DFT code, 8 runs (246 to 247 atoms): 69 to 704 s each on 16 vCPUs (AMD EPYC, Intel Xeon).", "HSE06 relaxation in our DFT code, 3 runs (493 to 494 atoms): 435 to 749 s each on 32 vCPUs (AMD EPYC).", "HSE06 relaxation in our DFT code, 5 runs (493 atoms): 38 to 61 s each on one H100."]}